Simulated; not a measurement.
{"series": "The residual resistivity of Al (fcc) with Br on sites of Al", "what_changes": "their number", "about": "These values are gathered from the members' own records, and the series may have further members that aren't given here. A pair of members is compared in the methods that have both. The methods disagree on it if two put it in opposite orders, each by more than any stated margin, and it's otherwise too close to tell if one is within that margin. Signs are counted likewise. A percentage is null where the mean size is within the margin. Agreement between methods doesn't show that they're right.", "quantities": [{"quantity": "the residual resistivity, in µΩ·cm", "methods_and_checks": ["The Kubo–Greenwood formula on plane-wave DFT in VASP, with our own extrapolation from an added scattering rate η to none, in three random supercells of about 200 sites, with their atoms at rest after relaxations by a learned potential and then PBEsol. The cells' scatter leaves a value unsure by several per cent or more, in all the methods alike, so close members' order is unsure. We didn't calculate whether a crystal would hold so much disorder. We compared about 680 of our results with about 3 defects for each 100 sites, in PBEsol, with the dilute limit by another method and program, which they needn't match exactly. In hosts with ample carriers, about 530 defects with no spin gave a median of 0.99 times that limit, with four fifths between 0.78 and 1.22 times, and all between 0.3 and 2.5. Another 70 weak scatterers, whose limit is under 5 µΩ·cm, gave 0.8 to 2.3 times, and 34 that were run with spin 0.2 to 1.9. In semimetals and other hosts with few carriers, 46 gave 0.1 to 3.3 times. That leaves out the cases that we call unresolved and ten whose guests lay in another place, and no larger amount was compared. The functionals share these errors, so their spread is no bound on them. This method narrowly passed its lab check on crystals. r²SCAN (or PBEsol, for three with moments) was off by a factor of 1.32 on average, where our limit for passing is 1.35, against the measured residual resistivities of 21 crystals with 2 to 26% of vacancies or solutes. It gave 0.6 to 1.3 times the measured value, but 3.5 times for one nitride whose perfect crystal is unstable. It put in the right order all ten pairs that differ only in amount, and whose measured values differ by over 20%. None had interstitials or exchanged atoms, and none was of NiAl, TiN, Ru, Mo, Rh or Ir."], "members": [{"member": "2.9 for each 100 of all its sites", "note": "In the relaxation up to 6 of a cell's atoms on sites moved by over 0.6 Å, so many of its defects may have changed their form, and the name says only how they began.", "r²SCAN": 12.1, "PBEsol": 10.6, "LDA": 10.2}, {"member": "5.8 for each 100 of all its sites", "note": "In the relaxation up to 38% of a cell's atoms on sites moved by over 0.6 Å, so the lattice has partly rebuilt itself, and the name says only how it began. A cell changed its shape by 9%, which a film's surroundings might not allow.", "r²SCAN": 26.6, "PBEsol": 23.9, "LDA": 23.6}], "agreement": {"margin": 2.0, "all methods": {"on_each_member's_sign": {"agree": 2, "disagree": 0}, "on_each_pair's_order": {"agree": 1, "disagree": 0}}, "PBEsol against r²SCAN": {"on_each_member's_sign": {"agree": 2, "disagree": 0}, "on_each_pair's_order": {"agree": 1, "disagree": 0}, "mean_difference": -2.1, "mean_absolute_difference_as_percent_of_the_mean_size": 10.9, "mean_absolute_difference_in_changes_between_members_as_percent_of_their_mean_size": 8.3}, "LDA against r²SCAN": {"on_each_member's_sign": {"agree": 2, "disagree": 0}, "on_each_pair's_order": {"agree": 1, "disagree": 0}, "mean_difference": -2.45, "mean_absolute_difference_as_percent_of_the_mean_size": 12.7, "mean_absolute_difference_in_changes_between_members_as_percent_of_their_mean_size": 7.6}}}]}